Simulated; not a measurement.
{"formula": "Mg6ZnVO8", "space_group": "P4/mmm", "property": "magnetic ground state among collinear orders", "method": {"name": "r²SCAN+U (U = 1 eV on V)", "program": "dft", "known_error": "On oxides and halides with a U in our tests, it told rightly whether a magnet has a net moment or is an antiferromagnet in 158 of 184, missed measured ordered moments by 0.3 μB on average, and gave an order to 10 of 11 that really have none. Its competing phases and elements may have used any of our builds. Put on one zero, their energies agreed within 0.13 meV per atom in nine of ten, but about one magnetic run in fifty ended in another state."}, "notes": ["The moments are spins alone, and a site's is that within a sphere whose radius is about 0.4 of its atom's shortest bond.", "In our tests on oxides, the gap in r²SCAN with a U missed measured ones by 0.5 eV on average, and was about as often too wide as too narrow."], "caution": "Some of these results are doubtful; see the notes after them.", "values": {"magnetic_order": "antiferromagnetic", "kind_of_order_is_decided_in_this_method": true, "net_moment_μB_per_formula_unit": 0.0, "site_moments_μB": {"V": [2.19, -2.19]}, "list_of_orders": [{"order": "the ground state's order (spins opposed in all of the V–V pairs at 4.24 Å and all at 8.46 Å)", "energy_meV_per_magnetic_atom": -73}, {"order": "spins opposed in all of the V–V pairs at 4.24 Å and none at 8.46 Å", "energy_meV_per_magnetic_atom": -73}, {"order": "spins opposed in half of the V–V pairs at 4.24 Å and all at 8.46 Å", "energy_meV_per_magnetic_atom": -38}, {"order": "spins opposed in half of the V–V pairs at 4.24 Å and none at 8.46 Å", "energy_meV_per_magnetic_atom": -38}, {"order": "parallel spins", "energy_meV_per_magnetic_atom": 0}]}, "structure": {"cell": {"a": 4.234, "c": 8.466}, "sites": [["Mg", "1a", 0, 0, 0], ["Mg", "1b", 0, 0, 0.5], ["Mg", "4i", 0, 0.5, 0.2488], ["Zn", "1c", 0.5, 0.5, 0], ["V", "1d", 0.5, 0.5, 0.5], ["O", "2e", 0, 0.5, 0.5], ["O", "2f", 0, 0.5, 0], ["O", "2g", 0, 0, 0.2499], ["O", "2h", 0.5, 0.5, 0.2474]], "relaxed_in": "r²SCAN+U (U = 1 eV on V)", "starting_structure": "a calculated one from the Materials Project"}, "ground_state": {"method": "r²SCAN+U", "program": "dft", "energy_above_hull_meV_per_atom": 53}, "notes_on_the_results": {"notes": ["By their coarse meshes of k-points, the list's energies can be several meV off.", "Spins are opposed in all of the V–V pairs at 4.23 Å and in none at 5.99 Å. The spins form alternating (111) layers, 2.8 Å apart. The pairs that O bridges at over 140° are V–O–V at 4.23 Å (180°), all opposed.", "This is the lowest state found from seven collinear starts. The list's distances and energies, per V, are from rougher runs with fewer k-points, on the structure relaxed from parallel spins. With the two compared states relaxed and with the full k-points, this state lies 74 meV per V below parallel spins. The list leaves out further states, from 0.0 up."]}}